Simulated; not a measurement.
{"subject": "A step of wet etching: the Sn–O bond of Sn(OH)₃–OSn(OH)₃, attacked in water by H₃O⁺ (hydrolysis), with 3 further water molecules", "context": "The cluster is a free molecule that stands for one site of SnO₂, with no lattice to hold it. A metal starts with at most four neighbours here, fewer than it has in many solids, and so may react far more easily than its film. Its levels include its uptake of water, which is taken to be fast, so they aren't like for like with a nonmetal's. It can take up only the case's own few waters, which it shares with any second metal, so it may still have too few. The etchant is met in acid baths. Clusters and etchants are crossed systematically, so this needn't be a workable etch, and one step's rate isn't a film's etch rate.", "cluster_smiles": "[OH][Sn]([OH])([OH])[O:2][Sn:1]([OH])([OH])[OH]", "etchant_smiles": "[OH3+:3]", "numbered_atoms": "1 is the centre, 2 leaves it, and 3 or an atom like it attacks. Protons on N, O, S and halogens are free to move, so the names are of the starting forms.", "total_charge": 1, "method": {"search": "A learned potential (OrbMol-v2), with a correction for the solvent that we fitted to DFT, searched at random for the complexes, intermediates and saddles, with protons passing directly or by way of the other molecules. It kept only paths on which the named etchant breaks the named bond, though a water may bind the centre too, and which leave the cluster's other bonds whole. So an attack by another of the molecules, on another bond or on a capping group may be faster. It also left out structures with a further bridge to a metal, which can be much lower. Most of that search ran on a quicker network that we taught to copy the potential, which then refined the lowest. A second search tried more of the waters on each metal, and other ways of sharing them and their protons, at the minima and saddles of the likelier paths, and a third did so again at those that then seemed to decide the barrier. DFT converged those that seemed clearly lower, and ωB97M-V chose among them. B3LYP-D4 binds each of a metal's ligands about 10 kJ/mol more weakly than ωB97M-V. That, and its liking for H₃O⁺, were then allowed for in choosing those forms, the paths and the side wells. All structures are closed shells, so no path by way of radicals, or of the solid's own electrons and holes, was searched.", "structures_and_vibrations": "B3LYP-D4 in PySCF, in a C-PCM continuum of water with SMD's radii (but at least 2 Å for metals), then converged the lowest candidates, followed each saddle downhill to both its ends by relaxations in short steps, and gave the vibrations, by differences of its forces. Its basis is def2-SVP on H to F, and def2-TZVP on heavier atoms without the main groups' f functions, with diffuse functions on N, chalcogens and halogens. Every structure, vibration and energy here is from DFT or beyond. ", "energies": "Final energies are single points by PySCF, in the def2-TZVPD basis with density fitting, in SMD's continuum of water at 25 °C, with SMD18's radii for Br and I and at least 2 Å for each metal. Elements past Kr have def2's scalar-relativistic core potentials, and there is no other relativity, no spin–orbit coupling and no counterpoise correction. The second continuum is C-PCM, with 1.2 times the van der Waals radii (1.32 Å for H, and at least 2.4 Å for metals) and no surface tensions. The values in a vacuum are on the same structures. There most ions with two or more negative charges don't bind their last electrons, which only the basis holds in. CCSD(T) is a composite estimate of its basis limit in a vacuum, with ωB97M-V's solvation energy added: Hartree–Fock in quadruple zeta, MP2's correlation extrapolated from triple and quadruple zeta (both by PySCF), and Psi4's DLPNO-CCSD(T) less its local MP2 in triple zeta, with its normal cut-offs, but for a tight one on pairs and looser ones on triples. The bases are jun-cc-pV(n+d)Z for H, B to F and Al to Cl, cc-pwCVnZ for the d block, and aug-cc-pwCVnZ less its highest diffuse shell for the heavier p block, with core potentials from Cu on. The d block's outer cores and the heavier p block's d shells are correlated, and other cores are frozen. On 14 small reactions of ours, the local approximation was 0.014 eV (0.6% of their mean size) from canonical CCSD(T) on average, and at most 0.04 eV (3%), and bound every complex a little too weakly.", "charges_and_bond_orders": "Charges, Wiberg's bond orders (both in intrinsic atomic orbitals) and frontier levels are ωB97M-V's in SMD. Atoms are numbered by their lines in that point's own structure, and angles are in degrees.", "free_energies": "A free energy adds to each method's energy the zero-point and thermal terms of a rigid rotor and harmonic oscillator, with Grimme's free-rotor entropy for soft modes, at 1 mol/L. Each state is the lowest arrangement that was found for it, with no symmetry number or entropy of conformers, so values are for one bond. Changes of conformer and of hydrogen bonds, the moves of protons away from an intermediate's centre or within the reactants' and products' complexes, and a metal's uptake of water are all taken to be fast.", "barriers_and_rates": "The barrier is the largest rise in free energy along the path, from the separate reactants, their complex, or any intermediate that is reached before that rise's top. B3LYP-D4, with estimated thermal terms, judges which minima off the path are so reached. But where such a minimum seemed deep enough to raise the barrier, and its way in lay within about 30 kJ/mol of that top, ωB97M-V at 25 °C settles it for all methods. Every method's barrier is along the path that is lowest by ωB97M-V, which needn't be its own lowest. Rates are Eyring's, with no tunnelling or recrossing. The continuum is that of pure water at 25 °C at every temperature, which is a rough stand-in for a hot or concentrated bath, and its own entropy is counted in the energy. Bringing molecules together costs a gas's entropy here, so a barrier from the separate reactants probably grows too fast with temperature, by roughly 15 kJ/mol in 100 K, and these rates give no reliable activation energy."}, "known_errors": "These calculations missed their check against measurements, in every method. On 31 measured rates of molecules in water, ωB97M-V's barriers are 13 kJ/mol (17%) off on average, which is over a hundredfold in rate. It orders 49 of 53 clearly different pairs of molecules' rates rightly, but its differences are about as far off as the measured ones are large. Against 19 etch rates of Si, Ge and their compounds, each taken as one site's barrier, it's 27 kJ/mol (30%) off, and orders only 16 of 21 clear pairs rightly, so it doesn't predict selectivities. Its 22 activation energies are 30 kJ/mol (51%) too low on average. No molecule tested an oxidation, fluoride's attack on Si, or any bond of Si or Ge but Si–O, and nothing tested HfO₂, ZrO₂, a low-k film or any III–V compound but AlN. For metals, ωB97M-V's barriers are 15 kJ/mol (29%) too low on average for eight exchanges on dissolved Al and Ga. Against nine etch rates of metals' oxides they are 44 (54%) too low, and order only 8 of 14 clear pairs rightly. Water's own path also runs in such a bath, so a barrier above water's doesn't mean that this etchant slows the step. In our own tests, three new searches in place of the one, with an earlier and less thorough way of following them up, moved 102 barriers by 4 kJ/mol (6%) on average, 13 of them by over 10, and by at most 26. Converging and vibrating the structures again in a triple-zeta basis on every atom moved 21 smaller cases' barriers by 1.2 kJ/mol (1.4%) on average, and by at most 4. The forces leave out the grid's response. Adding it, on a finer grid, moved 34 structures' free energies by 0.3 kJ/mol on average (0.4% of a typical barrier), and by at most 3.", "separate_reactants": {"about": "The zero of every level is the cluster alone at 1 mol/L, and the etchant together with its waters at 1 mol/L, each in the continuum. Its metal has taken up no more water there, so the other levels include any that it then binds.", "cluster": {"centre": "Sn6", "centre's_charge": 2.04, "centre's_neighbours": [{"atoms": "Sn6–O5", "group": "O(Sn), which leaves", "length_ang": 1.967, "bond_order": 0.71, "charge": -1.03, "hydrogen_bonds_accepted": 0}, {"atoms": "Sn6–O7", "group": "OH", "length_ang": 1.975, "bond_order": 0.72, "charge": -0.91, "hydrogen_bonds_accepted": 0, "angle_from_the_leaving_atom": 105}, {"atoms": "Sn6–O8", "group": "OH", "length_ang": 1.995, "bond_order": 0.66, "charge": -0.9, "hydrogen_bonds_accepted": 1, "angle_from_the_leaving_atom": 103}, {"atoms": "Sn6–O9", "group": "OH", "length_ang": 1.979, "bond_order": 0.71, "charge": -0.91, "hydrogen_bonds_accepted": 0, "angle_from_the_leaving_atom": 114}], "highest_filled_eV": -11.376, "lowest_empty_eV": -0.592}, "etchant_with_its_waters": {"molecules": "H₃O⁺ + 3 H₂O", "highest_filled_eV": -12.24, "imaginary_modes_counted_as_real_per_cm": ["30i"]}}, "mechanism": "hydrolysis, in which the metal's uptake of water isn't counted as a step of its own", "lowest_path_found": [{"point": "the reactants' complex", "molecules": "Sn₂H₁₅O₁₁⁺", "free_energy_at_25_C_kJ_per_mol": {"ωB97M-V": -92.4, "PBE0-D3(BJ)": -70.6, "r²SCAN-D4": -99.0, "LC-ωPBE-D3(BJ)": -86.1, "ωB97M-V in C-PCM": -99.4}, "energy_without_thermal_terms_by_ωB97M-V_kJ_per_mol": -176.2, "centre": "Sn6", "centre's_charge": 1.99, "centre's_neighbours": [{"atoms": "Sn6–O5", "group": "OH(Sn), which leaves", "length_ang": 2.136, "bond_order": 0.4, "charge": -0.85, "hydrogen_bonds_accepted": 0}, {"atoms": "Sn6–O7", "group": "OH₂", "length_ang": 2.244, "bond_order": 0.3, "charge": -0.7, "hydrogen_bonds_accepted": 0, "angle_from_the_leaving_atom": 87}, {"atoms": "Sn6–O8", "group": "OH", "length_ang": 2.037, "bond_order": 0.55, "charge": -0.87, "hydrogen_bonds_accepted": 1, "angle_from_the_leaving_atom": 84}, {"atoms": "Sn6–O9", "group": "OH", "length_ang": 2.012, "bond_order": 0.63, "charge": -0.94, "hydrogen_bonds_accepted": 0, "angle_from_the_leaving_atom": 90}, {"atoms": "Sn6–O11", "group": "OH₂", "length_ang": 2.17, "bond_order": 0.36, "charge": -0.73, "hydrogen_bonds_accepted": 0, "angle_from_the_leaving_atom": 87}, {"atoms": "Sn6–O12", "group": "OH", "length_ang": 2.013, "bond_order": 0.63, "charge": -0.95, "hydrogen_bonds_accepted": 0, "angle_from_the_leaving_atom": 176}]}, {"point": "saddle 1", "what": "Between the two ends of its descents, Sn6–O5 breaks.", "unstable_mode_per_cm": "50i", "that_mode_mostly_changes": ["O5–Sn6"], "free_energy_at_25_C_kJ_per_mol": {"ωB97M-V": -43.6, "PBE0-D3(BJ)": -29.8, "r²SCAN-D4": -54.4, "LC-ωPBE-D3(BJ)": -38.7, "ωB97M-V in C-PCM": -44.7}, "energy_without_thermal_terms_by_ωB97M-V_kJ_per_mol": -127.8, "centre": "Sn6", "centre's_charge": 2.0, "centre's_neighbours": [{"atoms": "Sn6–O5", "group": "OH(Sn), which leaves", "length_ang": 3.329, "bond_order": 0, "charge": -0.86, "hydrogen_bonds_accepted": 1}, {"atoms": "Sn6–O7", "group": "OH", "length_ang": 2.014, "bond_order": 0.64, "charge": -0.94, "hydrogen_bonds_accepted": 0, "angle_from_the_leaving_atom": 78}, {"atoms": "Sn6–O8", "group": "OH₂", "length_ang": 2.171, "bond_order": 0.36, "charge": -0.72, "hydrogen_bonds_accepted": 0, "angle_from_the_leaving_atom": 49}, {"atoms": "Sn6–O9", "group": "OH", "length_ang": 1.991, "bond_order": 0.69, "charge": -0.93, "hydrogen_bonds_accepted": 0, "angle_from_the_leaving_atom": 160}, {"atoms": "Sn6–O11", "group": "OH", "length_ang": 2.042, "bond_order": 0.56, "charge": -0.86, "hydrogen_bonds_accepted": 1, "angle_from_the_leaving_atom": 81}, {"atoms": "Sn6–O12", "group": "OH", "length_ang": 2.037, "bond_order": 0.57, "charge": -0.87, "hydrogen_bonds_accepted": 1, "angle_from_the_leaving_atom": 82}]}, {"point": "the products' complex", "molecules": "SnH₉O₆⁺ + SnH₆O₅", "free_energy_at_25_C_kJ_per_mol": {"ωB97M-V": -64.5, "PBE0-D3(BJ)": -51.0, "r²SCAN-D4": -73.2, "LC-ωPBE-D3(BJ)": -60.5, "ωB97M-V in C-PCM": -66.5}, "energy_without_thermal_terms_by_ωB97M-V_kJ_per_mol": -145.4, "centre": "Sn6", "centre's_charge": 2.0, "centre's_neighbours": [{"atoms": "Sn6–O5", "group": "OH(Sn), which leaves", "length_ang": 4.114, "bond_order": 0, "charge": -0.87, "hydrogen_bonds_accepted": 1}, {"atoms": "Sn6–O7", "group": "OH₂", "length_ang": 2.162, "bond_order": 0.36, "charge": -0.72, "hydrogen_bonds_accepted": 0}, {"atoms": "Sn6–O8", "group": "OH₂", "length_ang": 2.245, "bond_order": 0.3, "charge": -0.7, "hydrogen_bonds_accepted": 0}, {"atoms": "Sn6–O9", "group": "OH₂", "length_ang": 2.162, "bond_order": 0.37, "charge": -0.72, "hydrogen_bonds_accepted": 0}, {"atoms": "Sn6–O11", "group": "OH", "length_ang": 2.013, "bond_order": 0.63, "charge": -0.95, "hydrogen_bonds_accepted": 0}, {"atoms": "Sn6–O12", "group": "OH", "length_ang": 2.006, "bond_order": 0.64, "charge": -0.94, "hydrogen_bonds_accepted": 0}, {"atoms": "Sn6–O13", "group": "OH", "length_ang": 2.027, "bond_order": 0.57, "charge": -0.86, "hydrogen_bonds_accepted": 1}]}], "barrier": {"at_25_C_kJ_per_mol": {"ωB97M-V": 48.9, "PBE0-D3(BJ)": 40.8, "r²SCAN-D4": 44.6, "LC-ωPBE-D3(BJ)": 47.4, "ωB97M-V in C-PCM": 54.7}, "range_over_the_methods_kJ_per_mol": 13.9, "that_range_as_percent_of_ωB97M-V's_barrier": 28, "by_ωB97M-V_it_runs": "from the reactants' complex to saddle 1", "its_parts_by_ωB97M-V_kJ_per_mol": {"energy_in_a_vacuum": 26.5, "the_continuum": 21.9, "zero_point_energy": -1.7, "thermal_enthalpy": -3.2, "minus_T_times_entropy": 5.4}, "the_same_rise_by_the_structures'_B3LYP-D4_kJ_per_mol": 44.6}, "rates": [{"celsius": 25, "barrier_by_ωB97M-V_kJ_per_mol": 48.9, "log10_of_the_rate_per_second_with_1_mol_per_L_of_etchant": {"ωB97M-V": 4.2, "PBE0-D3(BJ)": 5.6, "r²SCAN-D4": 5.0, "LC-ωPBE-D3(BJ)": 4.5, "ωB97M-V in C-PCM": 3.2}}, {"celsius": 80, "barrier_by_ωB97M-V_kJ_per_mol": 50.1, "log10_of_the_rate_per_second_with_1_mol_per_L_of_etchant": {"ωB97M-V": 5.5, "PBE0-D3(BJ)": 6.7, "r²SCAN-D4": 6.1, "LC-ωPBE-D3(BJ)": 5.7, "ωB97M-V in C-PCM": 4.6}}, {"celsius": 160, "barrier_by_ωB97M-V_kJ_per_mol": 52.1, "log10_of_the_rate_per_second_with_1_mol_per_L_of_etchant": {"ωB97M-V": 6.7, "PBE0-D3(BJ)": 7.6, "r²SCAN-D4": 7.2, "LC-ωPBE-D3(BJ)": 6.8, "ωB97M-V in C-PCM": 6.0}}], "net_reaction": {"about": "That bond's reaction with the neutral reagent, between separate molecules in the continuum with no explicit water, each at 1 mol/L but for water, which is pure. Against eight measured equilibria, ωB97M-V's net reactions are 28 kJ/mol (109%) too favourable for the four in which HF replaces a borate's OH, and 6 (47%) off on average for the rest.", "smiles": "O + [OH][Sn]([OH])([OH])[O][Sn]([OH])([OH])[OH] >> [OH][Sn]([OH])([OH])[OH] + [OH][Sn]([OH])([OH])[OH]", "free_energy_at_25_C_kJ_per_mol": {"ωB97M-V": -12.3, "PBE0-D3(BJ)": -11.3, "r²SCAN-D4": -11.2, "LC-ωPBE-D3(BJ)": -11.4, "CCSD(T)": -8.0, "ωB97M-V in C-PCM": -9.2}, "energy_without_thermal_terms_by_ωB97M-V_kJ_per_mol": 21.3}, "starts_in_the_search": 12823, "series": ["M(OH)₃–OM(OH)₃, in which what changes is the element M", "Sn(OH)₃ bound to a metal through O, in which what changes is the group that leaves", "Sn(OH)₃–OSn(OH)₃ with each etchant"], "structures_ang": {"the separate cluster": ["O -0.421 2.334 -2.634", "Sn 0.180 0.632 -1.827", "O -1.184 -0.805 -1.900", "O 1.748 0.266 -2.974", "O 0.705 0.895 0.064", "Sn 0.072 -0.106 1.635", "O -0.636 1.274 2.857", "O -1.339 -1.302 0.886", "O 1.493 -1.067 2.622", "H -1.204 2.687 -2.177", "H -1.347 -1.128 -0.982", "H 2.152 -0.593 -2.761", "H -0.697 0.946 3.771", "H -1.331 -2.187 1.290", "H 1.810 -1.846 2.132"], "the reactants' complex": ["O -1.724 -0.994 -1.407", "Sn 0.128 -1.854 -0.668", "O 2.095 -2.471 0.220", "O 1.062 -1.781 -2.446", "O 0.684 0.164 -0.276", "Sn -0.253 1.849 0.641", "O 0.526 3.051 -1.086", "O -1.808 1.395 -0.594", "O 1.458 2.269 1.611", "O -0.505 -3.750 -0.903", "O -1.019 0.461 2.123", "O -1.244 3.428 1.402", "O -0.508 -1.853 1.272", "H -2.521 -1.499 -1.173", "H 2.884 -2.213 -0.289", "H -1.860 -0.019 -1.081", "H 1.495 3.130 -1.137", "H -2.652 1.735 -0.259", "H 2.085 1.531 1.556", "H -0.348 -4.060 -1.808", "H 1.585 0.367 -0.578", "H 0.227 2.765 -1.968", "H 2.249 -2.180 1.136", "H -0.845 -0.528 1.852", "H -0.707 3.883 2.070", "H -0.655 0.591 3.016", "H -1.177 -2.537 1.437", "H 1.347 -0.880 -2.665"], "saddle 1": ["O -1.796 -0.697 -0.929", "Sn -0.391 -1.926 0.166", "O -0.478 -0.503 1.799", "O -1.870 -2.842 1.160", "O 1.187 -0.784 -0.386", "Sn 0.386 2.445 -0.526", "O 1.706 2.274 -2.038", "O 1.991 1.425 0.522", "O 0.405 4.398 -0.144", "O 1.069 -3.013 1.480", "O -0.615 1.957 1.185", "O -1.199 1.703 -1.570", "O -0.245 -3.309 -1.286", "H -2.691 -0.679 -0.548", "H -0.561 0.500 1.553", "H -1.550 0.271 -1.183", "H 1.810 0.448 0.257", "H 1.926 1.473 1.492", "H 0.917 4.879 -0.817", "H 1.852 -2.500 1.751", "H 1.532 -1.003 -1.266", "H 1.270 2.436 -2.891", "H -1.545 2.234 1.136", "H -1.170 -0.701 2.452", "H -1.056 1.736 -2.531", "H 0.694 -3.392 2.295", "H 0.515 -3.143 -1.867", "H -2.094 -3.686 0.736"], "the products' complex": ["O 0.217 1.970 1.186", "Sn 2.280 1.344 0.754", "O 4.139 0.808 0.186", "O 1.756 -0.359 1.700", "O 1.561 1.354 -1.130", "Sn -1.694 -1.085 -0.514", "O 0.140 -0.733 -1.604", "O -2.759 -0.562 -2.420", "O -0.465 -1.507 1.213", "O 2.866 2.916 1.825", "O -3.398 -1.270 0.542", "O -1.500 -2.934 -1.267", "O -1.611 0.921 -0.233", "H -0.044 1.897 2.119", "H 4.807 1.124 0.815", "H -2.625 -1.185 -3.157", "H 0.696 0.106 -1.417", "H -2.568 0.326 -2.772", "H -0.955 -1.491 2.054", "H 0.429 -1.022 1.373", "H 2.286 1.359 -1.777", "H 0.750 -1.488 -1.646", "H -3.803 -2.143 0.418", "H 2.109 3.414 2.176", "H -2.100 -3.550 -0.817", "H -2.469 1.269 0.060", "H -0.527 1.523 0.628", "H 2.484 -1.003 1.705"]}, "run_times": ["search by a learned potential (OrbMol-v2) plus a model of solvation (28 atoms): 745 s on 32 vCPUs (AMD EPYC).", "convergence of saddles, with the descents to their ends, by B3LYP-D4 in C-PCM water, in PySCF, 2 runs (28 atoms): 687 to 1,253 s each on 16 vCPUs (AMD EPYC, Intel Xeon).", "relaxation of the lowest candidates by B3LYP-D4 in C-PCM water, in PySCF, 3 runs (28 atoms): 566 to 674 s each on 16 vCPUs (Intel Xeon).", "search by a learned potential (OrbMol-v2) plus a model of solvation, 5 runs (13 to 28 atoms): 116 to 700 s each on 16 vCPUs (AMD EPYC, Intel Xeon).", "vibrations by B3LYP-D4 in C-PCM water, in PySCF, 5 runs (28 atoms): 730 to 1,865 s each on 32 vCPUs (AMD EPYC, Intel Xeon).", "def2-TZVPD single points in PySCF, in four functionals in SMD water, and in ωB97M-V also in C-PCM and a vacuum, 5 runs (28 atoms): 851 to 1,008 s each on 8 vCPUs (AMD EPYC, Intel Xeon).", "relaxation of the lowest candidates by B3LYP-D4 in C-PCM water, in PySCF (15 atoms): 288 s on 8 vCPUs (AMD EPYC).", "vibrations by B3LYP-D4 in C-PCM water, in PySCF (15 atoms): 254 s on 16 vCPUs (AMD EPYC).", "relaxation of the lowest candidates by B3LYP-D4 in C-PCM water, in PySCF, 3 runs (3 to 13 atoms): 17 to 108 s each on 4 vCPUs (AMD EPYC).", "vibrations by B3LYP-D4 in C-PCM water, in PySCF, 3 runs (3 to 13 atoms): 7 to 149 s each on 4 vCPUs (AMD EPYC, Intel Xeon).", "search by a learned potential (OrbMol-v2) plus a model of solvation, 2 runs (3 to 9 atoms): 10 to 143 s each on 4 vCPUs (AMD EPYC).", "def2-TZVPD single points in PySCF, in four functionals in SMD water, and in ωB97M-V also in C-PCM and a vacuum, 4 runs (3 to 15 atoms): 18 to 378 s each on 4 vCPUs (AMD EPYC)."]}